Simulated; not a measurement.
{"formula": "Ag2VI3O11", "space_group": "Pbca", "property": "the band gap in LAK, TASK, mTASK or HLE17, semilocal stand-ins for a hybrid", "method": {"name": "a meta-GGA made for gaps, starting from the crystal as relaxed in r²SCAN+rVV10", "program": "VASP 6.6.1", "settings": {"functional": "mTASK"}, "run_in": "mTASK", "in_general": "Each meta-GGA is self-consistent on the ground state's structure and magnetic order, without spin–orbit coupling. Against measured gaps, our mean signed errors for s–p semiconductors and for insulators over 4.5 eV were: TASK +0.1 and −0.5 eV, mTASK +0.4 and +0.5, LAK −0.2 and −2.4, HLE17 −0.3 and −1.7, and r²SCAN −0.6 and −2.5. All were low for oxides with empty d shells, and TASK averaged −0.7 in oxides and fluorides. VASP gives the levels, and our own scripts find the band edges. Any check in GPAW calls Libxc through a wrapper of our own for LAK and HLE17, and makes some of its PAW files afresh."}, "values": {"band_gap_in_mTASK_in_eV": 1.08, "excess_of_the_least_direct_gap_over_the_band_gap_in_mTASK_in_eV": 0.02}, "structure": {"cell": {"a": 7.051, "b": 34.616, "c": 7.718}, "sites": [["Ag", "8c", 0.0482, 0.0821, 0.2363], ["Ag", "8c", 0.0458, 0.2387, 0.7816], ["V", "8c", 0.0406, 0.5819, 0.7823], ["I", "8c", 0.19, 0.6831, 0.0537], ["I", "8c", 0.1995, 0.6492, 0.5356], ["I", "8c", 0.2477, 0.0063, 0.0188], ["O", "8c", 0.0177, 0.121, 0.8743], ["O", "8c", 0.051, 0.6887, 0.4674], ["O", "8c", 0.0535, 0.5299, 0.8982], ["O", "8c", 0.0547, 0.038, 0.9518], ["O", "8c", 0.0704, 0.1865, 0.4116], ["O", "8c", 0.0814, 0.6066, 0.9556], ["O", "8c", 0.1834, 0.69, 0.8193], ["O", "8c", 0.2001, 0.6215, 0.3343], ["O", "8c", 0.2154, 0.5314, 0.2254], ["O", "8c", 0.2288, 0.7333, 0.1075], ["O", "8c", 0.2339, 0.0748, 0.6925]], "relaxed_in": "r²SCAN+rVV10", "starting_structure": "a measured one from the Crystallography Open Database"}, "notes_on_the_results": {"notes": ["Band gap in mTASK, by VASP, on the structure that r²SCAN+rVV10 gave: 1.08 eV, indirect, from Γ to a point near k = (0.2, 0, 0). At their nearest, the two edges' k-points lie 0.18 Å⁻¹ apart. The least direct gap is 1.11 eV, at a point near k = (0.13, 0, 0). Here k is in the reciprocal axes of the conventional cell.", "Band gap in r²SCAN+rVV10 itself, by our DFT code in the ground state: 0.96 eV, indirect, from Γ to a point near k = (0.21, 0, 0)."]}, "run_times": {"this_calculation": ["VASP, mTASK ground state and band-edge search (136 atoms, 18 k-points): 10 h on 60 vCPUs (AMD EPYC)."]}}